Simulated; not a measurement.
{"formula": "KBF4", "space_group": "Pnma", "property": "elastic stiffness", "method": {"name": "r²SCAN, from the stresses under strains of about 1% with the atoms relaxed, at 0 K", "program": "our DFT code", "known_error": "In our tests of r²SCAN on semiconductors and insulators without moments, the bulk modulus was typically 6% from the measured one (167 crystals), and the shear modulus 4%, mostly too high (57)."}, "notes": ["The constants are the independent ones, in Voigt's notation, with x along a and y in the plane of a and b.", "The first three moduli are a polycrystal's, as Hill's means of Reuss's and Voigt's bounds, and they give the sound speeds and the Debye temperature. The hydrostatic bulk modulus is a single crystal's, in the limit of zero pressure. The minimum conductivity is Cahill's estimate of what vibrations alone would carry in the same solid fully disordered, at high temperature, and isn't the crystal's.", "An elastically stable crystal can still have unstable vibrations.", "The remaining notes are on the crystal's structure and ground state.", "The gap of a halide in r²SCAN is typically 25 to 35% too narrow, by our tests."], "caution": "The crystal's structure or ground state is in some doubt; see the notes after the results.", "structure": {"cell": {"a": 8.577, "b": 5.389, "c": 6.964}, "sites": [["K", "4c", 0.1829, 0.25, 0.1594], ["B", "4c", 0.066, 0.25, 0.6886], ["F", "4c", 0.1878, 0.25, 0.5551], ["F", "4c", 0.4217, 0.25, 0.9029], ["F", "8d", 0.0789, 0.0381, 0.806]], "relaxed_in": "r²SCAN", "starting_structure": "a measured one from the Crystallography Open Database"}, "values": {"bulk_modulus_GPa": 23.7, "shear_modulus_GPa": 10.0, "young_modulus_GPa": 26.4, "poisson_ratio": 0.31, "elastically_stable": true, "elastic_constants_GPa": {"C11": 37.5, "C12": 22.7, "C13": 12.5, "C22": 34.9, "C23": 11.6, "C33": 47.6, "C44": 5.2, "C55": 14.1, "C66": 11.8}, "density_g_per_cm3": 2.6, "hydrostatic_bulk_modulus_GPa": 23.7, "bulk_modulus_bounds_GPa": [23.7, 23.7], "shear_modulus_bounds_GPa": [9.0, 11.1], "universal_anisotropy_index": 1.2, "bulk_over_shear_modulus": 2.36, "young_moduli_along_x_y_z_GPa": [22.2, 20.8, 42.7], "linear_compressibilities_along_x_y_z_per_TPa": [12.4, 16.0, 13.9], "longitudinal_sound_speed_km_per_s": 3.78, "transverse_sound_speed_km_per_s": 1.97, "mean_sound_speed_km_per_s": 2.2, "debye_temperature_K": 276, "minimum_lattice_thermal_conductivity_W_per_m_K": 0.76}, "measured": ["Measured: density 2.505 g/cm³ (orthorhombic, 298 K).", "Measured: density 2.498 g/cm³ (orthorhombic, 293 K).", "Measured: density 2.559 g/cm³ (293 K)."], "ground_state": {"method": "r²SCAN", "program": "our DFT code", "energy_above_hull_meV_per_atom": 0, "magnetic_order": "none"}, "notes_on_the_results": {"notes": ["The remaining notes are on the crystal's structure and ground state.", "Only estimates put some other structures of this formula higher, so one may still be lower. They rest partly on a stored DFT result in ABINIT's r²SCAN, shifted by a fit to the scale of our DFT code's r²SCAN, and partly on a structure that a learned potential relaxed, and DFT didn't."]}, "run_times": {"this_property": ["Our DFT code, r²SCAN relaxation in a fixed cell for the elastic constants, 7 runs (24 atoms, 72 k-points): from 13 s (1 step) to 25 s (6 steps) on 16 vCPUs (AMD EPYC), summing to 2.1 min."]}}